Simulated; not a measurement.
{"formula": "Zn6Ga8Sn", "space_group": "R-3", "property": "optical response and colour of a metal", "method": {"name": "r²SCAN", "program": "dft", "known_error": "In our tests on 21 metals, its reflectance near 633 nm missed the measured one by 4 percentage points in the median, but by 19 to 28 in copper, TiN and AuAl₂, and in an earlier test by 38 in VN."}, "notes": ["The spectrum is that of independent particles, without local fields or spin–orbit coupling. The free electrons' damping isn't calculated, but taken as 0.1 eV. The transitions between bands are smeared by 0.1 eV, and their lifetimes, which would smooth peaks and dips, are left out.", "A reflectance is a flat surface's at normal incidence, and the colour is that of its mirror reflection in daylight. They and ε are means over polarisations. The film is free-standing and has that mean ε, and the sunlight is AM1.5G. The sphere is far smaller than the wavelength, and a value for a range is a mean over photon energy.", "The lowest plasmon is taken as the first energy at which ε₁ rises through zero with an ε₂ under 2, or under 5 if that zero is sharp. The strongest peak of energy loss can lie far higher. Over 8 eV ε₁ often grazes zero, so the plasmon can be many eV wide, and another zero could have counted. Its energy hasn't been tested against measurement.", "The remaining notes are on the crystal's structure and ground state.", "r²SCAN puts grey tin, the reference for Sn, about 0.1 eV per atom too far below white tin, the metal (against the real difference in Mehl et al., arXiv:2010.07168). So a metal's formation energy can be about 0.1 eV too high for each Sn atom, as our fit to measured intermetallics also finds, with a wide scatter. That changes its energy above the hull only where elemental Sn is a competing phase."], "values": {"unscreened_plasma_energy_of_free_electrons_eV": 6.99, "least_unscreened_plasma_energy_over_polarisations_eV": 5.36, "polarisation_of_plasmon_and_onset": "across c", "lowest_plasmon_eV": 13.35, "interband_onset_eV": null, "reflectance_percent": {"450 nm": 87, "550 nm": 86, "633 nm": 85, "650 nm": 85}, "permittivity_at_633_nm": {"ε1": -43, "ε2": 31}, "interband_ε2": {"0.5 eV": 244, "0.75 eV": 146, "1 eV": 88, "1.25 eV": 63, "1.5 eV": 49, "2 eV": 29, "3 eV": 8.7, "5 eV": 1.9}, "plasmonic_quality_−ε1/ε2_at_633_nm": 1.4, "colour_CIELAB": {"L*": 94, "a*": 0, "b*": -1, "C*": 1}, "sunlight_absorbed_by_an_opaque_piece_percent": 14, "daylight_through_a_10_nm_film_percent": 9, "width_of_hyperbolic_range_eV": 0.0, "absorption_of_a_small_sphere_in_water_um2_per_um3": {"400 to 700 nm": 4.0, "700 to 1350 nm": 1.2}, "mean_interband_ε2_from_800_to_2500_nm": 107}, "structure": {"cell": {"a": 8.023, "c": 14.231}, "sites": [["Zn", "18f", -0.0074, 0.1915, 0.3651], ["Ga", "6c", 0, 0, 0.2083], ["Ga", "18f", 0.0086, 0.6767, 0.132], ["Sn", "3a", 0, 0, 0]], "relaxed_in": "r²SCAN", "starting_structure": "a calculated one from the Alexandria database"}, "ground_state": {"method": "r²SCAN", "program": "dft", "energy_above_hull_meV_per_atom": 107, "magnetic_order": "none"}, "notes_on_the_results": {"notes": ["The free electrons' plasma energy is 6.99 eV (7.7 across c and 5.4 along c). The plasmon is given for light polarised across c, where the crystal conducts best. With the transitions between bands, the lowest plasmon lies at 13.35 eV, where that polarisation's ε₁ rises through zero and ε₂, with the free electrons' part, is 0.29.", "For light polarised across c, the ε₂ of the transitions between bands is already over 1 at 0.3 eV, the lowest energy that is looked at, so no onset is given. A clear window, in which it stays under 1 just above the plasmon, is looked for only where the plasmon lies under 5 eV.", "At 633 nm, depending on the polarisation, it reflects 88% across c and 80% along c, a contrast of 8 points.", "The absorption of a small sphere of it in water has no strong, clear peak between 0.5 and 5 eV, but rises to 49 μm² per μm³ by 5 eV. The sphere's plasmon needs ε₁ near −3.5 and a small ε₂."]}, "run_times": {"this_property": ["r²SCAN single point with independent-particle optics (15 atoms, 324 k-points, 175 bands, k·p interpolation between the k-points): 1.8 min on 16 vCPUs (Intel Xeon)."]}}